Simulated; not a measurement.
{"formula": "Y3Zr3CuTe2", "space_group": "P-62m", "property": "surface energy and work function", "of": {"face": "(1 0 -1 0)", "termination": "Y, with Te at 0.45 Å beneath it as cut"}, "method": {"name": "r²SCAN on a slab", "program": "dft", "known_error": "In our r²SCAN tests on four faces of Fe and Ni, work functions were 0.25 to 1.0 eV too low, and Fe's mean surface energy matched measurement; other magnets' are untested."}, "notes": ["The slab was started in the crystal's magnetic order, and no other was tried at the face.", "The surface stress is rough: in our test on one face of a metal, it went from 0.8 to 1.9 N/m with the mesh and the thickness.", "The cut breaks 12.5 Y–Te (3.16 Å), 12.5 Y–Zr (3.59 Å) and 6.2 Zr–Te (3.15 Å) bonds per nm², for the two new faces together.", "The slab is bare and stoichiometric. A learned potential (PET-OMat) chose its cut and starting positions, from which r²SCAN relaxed it. A reconstruction may have been missed, and no other thickness was tried.", "The values leave out spin–orbit coupling."], "caution": "The crystal's structure or ground state is in some doubt; see the notes after the results.", "structure": {"cell": {"a": 7.936, "c": 4.037}, "sites": [["Y", "3f", 0.3983, 0, 0], ["Zr", "3g", 0.7726, 0, 0.5], ["Cu", "1a", 0, 0, 0], ["Te", "2d", "1/3", "2/3", 0.5]], "relaxed_in": "r²SCAN", "starting_structure": "a calculated one from the Open Quantum Materials Database", "slab": {"atoms": 18, "thickness_A": 13.7, "surface_cell": {"a": 4.04, "b": 7.94, "gamma": 90.0}}}, "values": {"surface_energy_J_per_m2": 0.93, "work_function_eV": 3.12, "tensile_surface_stress_averaged_over_directions_N_per_m": 0.3, "outer_atoms_move_out_from_slab_middle_A": {"Y": -0.18}}, "ground_state": {"method": "r²SCAN", "program": "dft", "energy_above_hull_meV_per_atom": 66, "magnetic_order": "ferromagnetic", "kind_of_order_is_decided_in_this_method": false}, "notes_on_the_results": {"notes": ["The remaining notes are on the crystal's structure and ground state.", "The magnetic order is undecided, since the lowest states are too close to rank with confidence. DFT often gives a metal weak moments that the real one lacks, so this one's may not be real."]}, "run_times": {"this_property": ["The learned potential PET-OMat, first guess at the structure, which DFT may not use (9 atoms): 9 s on 4 vCPUs (AMD EPYC).", "The learned potential PET-OMat, screening and relaxations of candidate slabs, 3 runs (at most 96 atoms): from 41 s (1 face) to 2.2 min (10 faces) on 16 vCPUs, summing to 3.7 min.", "r²SCAN relaxation in a fixed cell, 4 runs (spin-polarised, cell with vacuum): from 4.5 min (18 atoms, 45 k-points, 6 steps) to 1.7 h (27 atoms, 27 k-points, 7 steps) on 16 vCPUs, summing to 2.7 h.", "r²SCAN single point, 8 runs (spin-polarised): from 2.2 min (9 atoms, 833 k-points) to 4.6 min (27 atoms, 49 k-points, cell with vacuum) on 16 vCPUs, summing to 30 min.", "r²SCAN single point, 2 runs (27 atoms, 56 k-points, spin-polarised, cell with vacuum): 25 to 37 min each on 32 vCPUs.", "r²SCAN single point, with its SCF unconverged, 2 runs (27 atoms, 56 k-points, spin-polarised, cell with vacuum): 19 to 27 min each on 16 vCPUs (AMD EPYC).", "Together these used 98 vCPU-hours.", "These runs were for 4 cuts of its faces together."]}}